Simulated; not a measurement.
{"property": "XPS core-level shifts at a defect", "host": "silicon", "formula": "Si", "space_group": "Fd-3m", "defect": "Ti on a site of Si", "symbol": "Ti_Si(0)", "charge": 0, "series": ["Core-level shifts of the host's atoms around a guest on a site of Si in silicon"], "method": "Every value is calculated by DFT, and not measured, in the plane-wave PAW program VASP 6.6.1. The cell has 216 sites, on a lattice from r²SCAN in our DFT code, with one mean-value k-point, a cutoff of 320 eV and the PAW files Si_GW and Ti_sv. The start is the lowest state of this charge in an earlier search of many sites, shapes and spins, in r²SCAN and HSE06. Its relaxation is in the meta-GGA r²SCAN, as a closed shell. That state's bonds, charges and core levels are used to choose at most three atoms, within 5.5 Å of the defect. On that structure, r²SCAN, the screened hybrid HSE06 and the GGA PBEsol give each one's binding energy as the difference of two total energies (ΔSCF), without and with a whole core hole. Its electron leaves the cell, the valence electrons relax, and the atoms and the other core electrons are held. The hole has no spin, and there is no spin–orbit coupling. Such an energy holds a constant of the PAW file, so only its shift is given, from a reference in the same supercell. Our own code aligns each cell with the perfect one by its far atoms' core levels, and takes out the potential of a charged defect's images, as Kumagai and Oba's point charges (Phys. Rev. B 89, 195205) in the crystal's calculated static permittivity. The warm-ups start from neutral atoms' density, which in a charged cell draws a harmless warning from VASP's mixer (BRMIX).", "definitions": "A positive shift is to a higher binding energy. It's that between two peaks of one sample, with one Fermi level, in the limit of few defects. A defect that moves the Fermi level also moves all the peaks together, which isn't counted. A charged defect's own potential is counted, with no screening by free carriers or by a nearby defect of the other sign. The initial-state part is from the Kohn–Sham core level in the ground state, and the screening part is the rest, which is negative where the electrons screen the hole better than at the reference. The final state is the one that an SCF with a closed shell reached, and there are no satellites, widths or intensities. Few atoms lie beside a dilute defect, so a shift doesn't show that its peak could be seen. A small v is a vacancy.", "lab_check": "This method missed its lab check, whose mark was a mean miss of 25%. On 36 shifts of a host's atom with one or two known bonds changed, r²SCAN's mean miss was 0.63 eV, or 56% of the measured shifts' mean size (59% in HSE06 and 52% in PBEsol). Of the 34 that were measured at 0.3 eV or more, it gave 33 the right sign and 1 almost no shift, but it gave the smaller shift of Si–H in silicon the wrong sign. All are lines of O, C, Si, Ge or As, so no metal's line was checked, and none was measured at a lone defect in a bulk crystal. They are of the same bond at a surface, at an interface or in a film, where its strain, screening and charge differ. Our shift was too large in 13 of the 14 where our defect was charged (mostly O–H), and too small in 15 of the 22 where it was neutral. On 6 shifts between two forms of a guest, mostly in heavily doped or implanted samples, r²SCAN's mean miss was 2.55 eV (89%), with every sign right. Most of that miss is from two shifts in SiO₂ between forms of opposite charge, which it made about 2.5 times too large.", "known_error": "In our tests in r²SCAN, a cell about twice as large moved 35 shifts at 16 charged defects by a mean 0.02 eV (1.5% of their mean size) and at most 0.08, and 12 shifts at 6 neutral ones by a mean 0.04 eV (6%) and at most 0.15, at a deep defect in silicon. A cutoff of 600 eV with harder PAW files for the light elements moved 20 shifts by a mean 0.01 eV (0.7%). Like atoms' core levels in the perfect cells differ by up to 0.04 eV, and mostly by under 0.01, so a shift of under 0.1 eV means little. Searching 47 defects again, with three times the random moves, found a state that was over 0.1 eV lower at 5 of their 154 stable charges (3%), all in oxides.", "notes": ["Ti's own line isn't given, as this defect is the reference for Ti's other forms in this crystal.", "With one k-point, atoms that should be alike beside a deep defect in silicon can differ in their places and shifts, and the most shifted of them is the one given. ", "In our tests on a few gas molecules, the frozen core of this PAW file for Si made Si 2p shifts about 10% larger than all-electron ΔSCF's in PySCF with bonds to F or Cl, and about 20% with bonds to O."], "lines": [{"line": "Si 2p", "atom": "Si5", "which": "the Si whose bonds the defect changes most, or one of several such, which is on or near a site of its own, 2.5 Å from the nearest part of the defect", "neighbours_in_r²SCAN": "3 Si at 2.34 Å and 1 Ti at 2.51 Å", "against": "the line of Si in the perfect crystal", "shift_eV": {"r²SCAN": -0.63, "HSE06": -0.62, "PBEsol": -0.58}, "agreement_between_methods": "The three methods agree on the sign. They span 0.05 eV, or 8% of their mean size.", "parts_in_r²SCAN_eV": {"initial_state": -0.6, "screening": -0.03}, "alignment_and_images_included_in_r²SCAN_eV": 0.01, "reference_sites_in_r²SCAN": [{"neighbours": "4 Si at 2.36 Å"}]}], "structure_in_r²SCAN": {"shape": "One Ti lies on a 4-fold site of Si, with 4 Si at 2.50 to 2.51 Å.", "largest_force_eV_per_Å": 0.03, "triplet_above_the_closed_shell_at_this_structure_and_k_point_eV": 0.83, "nearest_and_most_shifted_atoms": {"columns": "atom, x, y and z (Å from the defect's middle), and initial-state shift (eV; Si 2p) from its own site in the perfect crystal, or for one of the defect's own atoms from its reference", "rows": ["Ti1 0.000 0.000 0.000 –", "Si2 1.436 1.436 1.463 -0.58", "Si3 -1.463 1.436 -1.436 -0.58", "Si4 1.436 -1.463 -1.436 -0.58", "Si5 -1.447 -1.446 1.447 -0.60", "Si6 2.738 -0.008 -2.737 +0.04", "Si7 2.738 2.738 0.009 +0.04", "Si8 -0.009 2.738 -2.737 +0.04", "Si9 2.738 -2.759 0.017 +0.04", "Si10 2.738 -0.016 2.759 +0.04", "Si11 -2.759 -0.016 -2.738 +0.04", "Si12 -2.759 2.738 0.017 +0.04", "Si13 -0.017 -2.759 -2.738 +0.04", "Si14 -0.017 2.738 2.759 +0.04", "Si15 -0.010 -2.755 2.756 +0.02", "Si16 -2.756 -2.755 0.010 +0.02"]}, "primitive_cell_Å": ["0.0000 2.7221 -2.7221", "-2.7221 -2.7221 0.0000", "0.0000 2.7221 2.7221"], "supercell_matrix": [[-3, -6, -3], [-3, 0, 3], [-3, 0, -3]], "nearest_image_Å": 16.3}, "run_times": ["r²SCAN relaxation in VASP, with core levels and a triplet's single point (216 atoms): 997 s on 16 vCPUs (AMD EPYC).", "r²SCAN relaxation of the perfect cell in VASP, with core levels and Bader charges (216 atoms): 466 s on 16 vCPUs (AMD EPYC).", "r²SCAN single point in VASP, and its Bader charges in critic2 (216 atoms): 447 s on 16 vCPUs (Intel Xeon).", "r²SCAN single points without a core hole and with each, in VASP, from a semilocal warm-up, 2 runs (216 atoms): 488 to 1,003 s each on 16 vCPUs (Intel Xeon).", "HSE06 single point without a core hole, in VASP, from a semilocal warm-up, 2 runs (216 atoms): 1,251 to 1,892 s each on 16 vCPUs (AMD EPYC).", "HSE06 single point with a core hole, in VASP, from a semilocal warm-up, 2 runs (216 atoms): 870 to 1,227 s each on 16 vCPUs (AMD EPYC).", "PBEsol single points without a core hole and with each, in VASP, from a semilocal warm-up, 2 runs (216 atoms): 297 to 667 s each on 16 vCPUs (AMD EPYC).", "PBEsol single point without a core hole, in VASP, from a semilocal warm-up (216 atoms): 156 s on 16 vCPUs (AMD EPYC)."]}